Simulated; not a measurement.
{"series": "Ions by the loss of Cl from M(iPr)Cl2, in the gas", "what_changes": "the central atom, M", "about": "These values are gathered from the members' own records, and the series may have further members that aren't given here. A pair of members is compared in the methods that have both. The methods disagree on it if two put it in opposite orders, each by more than any stated margin, and it's otherwise too close to tell if one is within that margin. Signs are counted likewise. A percentage is null where the mean size is within the margin. Agreement between methods doesn't show that they're right.", "quantities": [{"quantity": "the threshold at 0 K of dissociative attachment, with the electron on what is lost, in eV", "methods_and_checks": ["A threshold is the least energy that an electron has to bring for the parts at rest, with no barrier or resonance calculated, and a negative one means that the step gives out energy. Single points in PySCF, in a triple-zeta basis with diffuse functions (quadruple zeta for CCSD(T)), on ωB97X-D3(BJ) structures, with a shared spin–orbit shift and, unless the value is vertical, zero-point energy. A member may never have been made. Each ion has the lowest form that any start reached. Other isomers weren't searched for, and may lie lower. Thresholds of attachment aren't checked against measurements."], "members": [{"member": "e⁻ + Sc(iPr)Cl2 → Sc(iPr)Cl + Cl⁻", "note": "Sc(iPr)Cl2 has 1 further Sc–C contact at a bonding distance (2.47 Å) and 1 further Sc–H contact at a bonding distance (2.19 Å). Sc(iPr)Cl has 2 further Sc–H contacts at a bonding distance (2.29, 2.30 Å).", "ωB97M-V": 1.77, "PBE0-D3(BJ)": 1.78, "r²SCAN-D4": 1.83, "B2GP-PLYP-D3(BJ)": 1.89, "CCSD(T)": 1.91}, {"member": "e⁻ + Y(iPr)Cl2 → Y(iPr)Cl + Cl⁻", "note": "Y(iPr)Cl2 has 2 further Y–C contacts at a bonding distance (2.76, 2.78 Å) and 2 further Y–H contacts at a bonding distance (2.44, 2.47 Å). Y(iPr)Cl has 2 further Y–C contacts at a bonding distance (2.78 Å) and 2 further Y–H contacts at a bonding distance (2.45 Å).", "ωB97M-V": 1.86, "PBE0-D3(BJ)": 1.78, "r²SCAN-D4": 1.8, "B2GP-PLYP-D3(BJ)": 1.87, "CCSD(T)": 1.86}, {"member": "e⁻ + B(iPr)Cl2 → B(iPr)Cl + Cl⁻", "ωB97M-V": 1.72, "PBE0-D3(BJ)": 1.62, "r²SCAN-D4": 1.52, "B2GP-PLYP-D3(BJ)": 1.64, "CCSD(T)": 1.67}, {"member": "e⁻ + Al(iPr)Cl2 → Al(iPr)Cl + Cl⁻", "ωB97M-V": 1.54, "PBE0-D3(BJ)": 1.41, "r²SCAN-D4": 1.41, "B2GP-PLYP-D3(BJ)": 1.49, "CCSD(T)": 1.56}, {"member": "e⁻ + Si(iPr)Cl2 → Si(iPr)Cl + Cl⁻", "ωB97M-V": -0.27, "PBE0-D3(BJ)": 0.07, "r²SCAN-D4": 0.17, "B2GP-PLYP-D3(BJ)": -0.08, "CCSD(T)": -0.17}, {"member": "e⁻ + P(iPr)Cl2 → P(iPr)Cl + Cl⁻", "ωB97M-V": -0.04, "PBE0-D3(BJ)": -0.07, "r²SCAN-D4": -0.15, "B2GP-PLYP-D3(BJ)": -0.12, "CCSD(T)": -0.09}, {"member": "e⁻ + As(iPr)Cl2 → As(iPr)Cl + Cl⁻", "ωB97M-V": -0.25, "PBE0-D3(BJ)": -0.18, "r²SCAN-D4": -0.23, "B2GP-PLYP-D3(BJ)": -0.22, "CCSD(T)": -0.21}, {"member": "e⁻ + Sb(iPr)Cl2 → Sb(iPr)Cl + Cl⁻", "ωB97M-V": -0.12, "PBE0-D3(BJ)": -0.05, "r²SCAN-D4": -0.09, "B2GP-PLYP-D3(BJ)": -0.07, "CCSD(T)": -0.06}], "agreement": {"margin": 0.05, "all methods": {"on_each_member's_sign": {"agree": 5, "disagree": 1, "too_close_to_tell": 2}, "on_each_pair's_order": {"agree": 22, "disagree": 3, "too_close_to_tell": 3}}, "PBE0-D3(BJ) against ωB97M-V": {"on_each_member's_sign": {"agree": 5, "disagree": 1, "too_close_to_tell": 2}, "on_each_pair's_order": {"agree": 22, "disagree": 2, "too_close_to_tell": 4}, "mean_difference": 0.0187, "mean_absolute_difference_as_percent_of_the_mean_size": 11.0, "mean_absolute_difference_in_changes_between_members_as_percent_of_their_mean_size": 14.4}, "r²SCAN-D4 against ωB97M-V": {"on_each_member's_sign": {"agree": 6, "disagree": 1, "too_close_to_tell": 1}, "on_each_pair's_order": {"agree": 22, "disagree": 3, "too_close_to_tell": 3}, "mean_difference": 0.00625, "mean_absolute_difference_as_percent_of_the_mean_size": 13.9, "mean_absolute_difference_in_changes_between_members_as_percent_of_their_mean_size": 18.5}, "B2GP-PLYP-D3(BJ) against ωB97M-V": {"on_each_member's_sign": {"agree": 7, "disagree": 0, "too_close_to_tell": 1}, "on_each_pair's_order": {"agree": 22, "disagree": 0, "too_close_to_tell": 6}, "mean_difference": 0.0237, "mean_absolute_difference_as_percent_of_the_mean_size": 8.1, "mean_absolute_difference_in_changes_between_members_as_percent_of_their_mean_size": 10.0}, "CCSD(T) against ωB97M-V": {"on_each_member's_sign": {"agree": 7, "disagree": 0, "too_close_to_tell": 1}, "on_each_pair's_order": {"agree": 24, "disagree": 0, "too_close_to_tell": 4}, "mean_difference": 0.0325, "mean_absolute_difference_as_percent_of_the_mean_size": 6.1, "mean_absolute_difference_in_changes_between_members_as_percent_of_their_mean_size": 7.1}}}, {"quantity": "the threshold at 0 K of dissociative ionisation, in eV", "methods_and_checks": ["A threshold is the least energy that an electron has to bring for the parts at rest, with no barrier or resonance calculated, and a negative one means that the step gives out energy. Single points in PySCF, in a triple-zeta basis with diffuse functions (quadruple zeta for CCSD(T)), on ωB97X-D3(BJ) structures, with a shared spin–orbit shift and, unless the value is vertical, zero-point energy. A member may never have been made. Each ion has the lowest form that any start reached. Other isomers weren't searched for, and may lie lower. The check that follows covers only the members that are marked as within it. On 16 measured thresholds of dissociative ionisation (of halomethanes, three hydrides and three carbonyls), ωB97M-V is off by a mean of 0.25 eV (2.1%), which passes the limit of 3% that was set beforehand, as do its trends."], "members": [{"member": "e⁻ + Sc(iPr)Cl2 → Sc(iPr)Cl⁺ + Cl + 2 e⁻", "note": "Sc(iPr)Cl2 has 1 further Sc–C contact at a bonding distance (2.47 Å) and 1 further Sc–H contact at a bonding distance (2.19 Å).", "ωB97M-V": 11.15, "PBE0-D3(BJ)": 11.09, "r²SCAN-D4": 11.13, "B2GP-PLYP-D3(BJ)": 11.2, "CCSD(T)": 11.26}, {"member": "e⁻ + Y(iPr)Cl2 → Y(iPr)Cl⁺ + Cl + 2 e⁻", "note": "Y(iPr)Cl2 has 2 further Y–C contacts at a bonding distance (2.76, 2.78 Å) and 2 further Y–H contacts at a bonding distance (2.44, 2.47 Å).", "ωB97M-V": 10.99, "PBE0-D3(BJ)": 10.88, "r²SCAN-D4": 10.94, "B2GP-PLYP-D3(BJ)": 10.99, "CCSD(T)": 11.04}, {"member": "e⁻ + B(iPr)Cl2 → B(iPr)Cl⁺ + Cl + 2 e⁻", "ωB97M-V": 11.64, "PBE0-D3(BJ)": 11.68, "r²SCAN-D4": 11.66, "B2GP-PLYP-D3(BJ)": 11.57, "CCSD(T)": 11.69}, {"member": "e⁻ + Al(iPr)Cl2 → Al(iPr)Cl⁺ + Cl + 2 e⁻", "ωB97M-V": 11.79, "PBE0-D3(BJ)": 11.75, "r²SCAN-D4": 11.86, "B2GP-PLYP-D3(BJ)": 11.73, "CCSD(T)": 11.86}, {"member": "e⁻ + Si(iPr)Cl2 → Si(iPr)Cl⁺ + Cl + 2 e⁻", "ωB97M-V": 11.48, "PBE0-D3(BJ)": 11.57, "r²SCAN-D4": 11.61, "B2GP-PLYP-D3(BJ)": 11.5, "CCSD(T)": 11.61}, {"member": "e⁻ + P(iPr)Cl2 → P(iPr)Cl⁺ + Cl + 2 e⁻", "ωB97M-V": 11.31, "PBE0-D3(BJ)": 11.32, "r²SCAN-D4": 11.34, "B2GP-PLYP-D3(BJ)": 11.31, "CCSD(T)": 11.39}, {"member": "e⁻ + As(iPr)Cl2 → As(iPr)Cl⁺ + Cl + 2 e⁻", "ωB97M-V": 11.22, "PBE0-D3(BJ)": 11.21, "r²SCAN-D4": 11.25, "B2GP-PLYP-D3(BJ)": 11.21, "CCSD(T)": 11.28}, {"member": "e⁻ + Sb(iPr)Cl2 → Sb(iPr)Cl⁺ + Cl + 2 e⁻", "ωB97M-V": 11.16, "PBE0-D3(BJ)": 11.13, "r²SCAN-D4": 11.18, "B2GP-PLYP-D3(BJ)": 11.13, "CCSD(T)": 11.18}], "agreement": {"margin": 0.05, "all methods": {"on_each_member's_sign": {"agree": 8, "disagree": 0}, "on_each_pair's_order": {"agree": 25, "disagree": 0, "too_close_to_tell": 3}}, "PBE0-D3(BJ) against ωB97M-V": {"on_each_member's_sign": {"agree": 8, "disagree": 0}, "on_each_pair's_order": {"agree": 27, "disagree": 0, "too_close_to_tell": 1}, "mean_difference": -0.0137, "mean_absolute_difference_as_percent_of_the_mean_size": 0.4, "mean_absolute_difference_in_changes_between_members_as_percent_of_their_mean_size": 22.7}, "r²SCAN-D4 against ωB97M-V": {"on_each_member's_sign": {"agree": 8, "disagree": 0}, "on_each_pair's_order": {"agree": 26, "disagree": 0, "too_close_to_tell": 2}, "mean_difference": 0.0287, "mean_absolute_difference_as_percent_of_the_mean_size": 0.4, "mean_absolute_difference_in_changes_between_members_as_percent_of_their_mean_size": 19.2}, "B2GP-PLYP-D3(BJ) against ωB97M-V": {"on_each_member's_sign": {"agree": 8, "disagree": 0}, "on_each_pair's_order": {"agree": 26, "disagree": 0, "too_close_to_tell": 2}, "mean_difference": -0.0125, "mean_absolute_difference_as_percent_of_the_mean_size": 0.3, "mean_absolute_difference_in_changes_between_members_as_percent_of_their_mean_size": 14.7}, "CCSD(T) against ωB97M-V": {"on_each_member's_sign": {"agree": 8, "disagree": 0}, "on_each_pair's_order": {"agree": 26, "disagree": 0, "too_close_to_tell": 2}, "mean_difference": 0.0712, "mean_absolute_difference_as_percent_of_the_mean_size": 0.6, "mean_absolute_difference_in_changes_between_members_as_percent_of_their_mean_size": 12.9}}}, {"quantity": "the threshold at 0 K of dissociative attachment, with the electron on what remains, in eV", "methods_and_checks": ["A threshold is the least energy that an electron has to bring for the parts at rest, with no barrier or resonance calculated, and a negative one means that the step gives out energy. Single points in PySCF, in a triple-zeta basis with diffuse functions (quadruple zeta for CCSD(T)), on ωB97X-D3(BJ) structures, with a shared spin–orbit shift and, unless the value is vertical, zero-point energy. A member may never have been made. Each ion has the lowest form that any start reached. Other isomers weren't searched for, and may lie lower. Thresholds of attachment aren't checked against measurements."], "members": [{"member": "e⁻ + Sc(iPr)Cl2 → Sc(iPr)Cl⁻ (rearranged) + Cl", "note": "Sc(iPr)Cl2 has 1 further Sc–C contact at a bonding distance (2.47 Å) and 1 further Sc–H contact at a bonding distance (2.19 Å). Sc(iPr)Cl⁻ has 2 stretched or broken Sc–H bonds (3.31, 3.33 Å). So this value isn't comparable with an intact ion's. In the reference determinant of CCSD(T), Sc(iPr)Cl⁻ is a mixture of spins (⟨S²⟩ is 0.61, against 0.00 for a pure singlet), which makes CCSD(T) less sure.", "ωB97M-V": 4.44, "PBE0-D3(BJ)": 4.44, "r²SCAN-D4": 4.53, "B2GP-PLYP-D3(BJ)": 4.49, "CCSD(T)": 4.4}, {"member": "e⁻ + Y(iPr)Cl2 → Y(iPr)Cl⁻ (rearranged) + Cl", "note": "Y(iPr)Cl2 has 2 further Y–C contacts at a bonding distance (2.76, 2.78 Å) and 2 further Y–H contacts at a bonding distance (2.44, 2.47 Å). Y(iPr)Cl⁻ has 2 stretched or broken Y–H bonds (3.45, 3.46 Å). So this value isn't comparable with an intact ion's.", "ωB97M-V": 4.44, "PBE0-D3(BJ)": 4.42, "r²SCAN-D4": 4.62, "B2GP-PLYP-D3(BJ)": 4.35, "CCSD(T)": 4.18}, {"member": "e⁻ + B(iPr)Cl2 → B(iPr)Cl⁻ + Cl", "ωB97M-V": 4.53, "PBE0-D3(BJ)": 4.63, "r²SCAN-D4": 4.62, "B2GP-PLYP-D3(BJ)": 4.56, "CCSD(T)": 4.41}, {"member": "e⁻ + Al(iPr)Cl2 → Al(iPr)Cl⁻ + Cl", "ωB97M-V": 3.5, "PBE0-D3(BJ)": 3.48, "r²SCAN-D4": 3.61, "B2GP-PLYP-D3(BJ)": 3.51, "CCSD(T)": 3.44}, {"member": "e⁻ + Si(iPr)Cl2 → Si(iPr)Cl⁻ + Cl", "ωB97M-V": 2.48, "PBE0-D3(BJ)": 2.54, "r²SCAN-D4": 2.59, "B2GP-PLYP-D3(BJ)": 2.5, "CCSD(T)": 2.41}, {"member": "e⁻ + P(iPr)Cl2 → P(iPr)Cl⁻ + Cl", "ωB97M-V": 2.27, "PBE0-D3(BJ)": 2.33, "r²SCAN-D4": 2.33, "B2GP-PLYP-D3(BJ)": 2.22, "CCSD(T)": 2.15}, {"member": "e⁻ + As(iPr)Cl2 → As(iPr)Cl⁻ + Cl", "ωB97M-V": 2.0, "PBE0-D3(BJ)": 2.11, "r²SCAN-D4": 2.11, "B2GP-PLYP-D3(BJ)": 2.01, "CCSD(T)": 1.93}, {"member": "e⁻ + Sb(iPr)Cl2 → Sb(iPr)Cl⁻ + Cl", "ωB97M-V": 2.0, "PBE0-D3(BJ)": 2.09, "r²SCAN-D4": 2.13, "B2GP-PLYP-D3(BJ)": 2.03, "CCSD(T)": 1.96}], "agreement": {"margin": 0.05, "all methods": {"on_each_member's_sign": {"agree": 8, "disagree": 0}, "on_each_pair's_order": {"agree": 24, "disagree": 1, "too_close_to_tell": 3}}, "PBE0-D3(BJ) against ωB97M-V": {"on_each_member's_sign": {"agree": 8, "disagree": 0}, "on_each_pair's_order": {"agree": 26, "disagree": 0, "too_close_to_tell": 2}, "mean_difference": 0.0475, "mean_absolute_difference_as_percent_of_the_mean_size": 1.8, "mean_absolute_difference_in_changes_between_members_as_percent_of_their_mean_size": 4.8}, "r²SCAN-D4 against ωB97M-V": {"on_each_member's_sign": {"agree": 8, "disagree": 0}, "on_each_pair's_order": {"agree": 25, "disagree": 0, "too_close_to_tell": 3}, "mean_difference": 0.11, "mean_absolute_difference_as_percent_of_the_mean_size": 3.4, "mean_absolute_difference_in_changes_between_members_as_percent_of_their_mean_size": 2.9}, "B2GP-PLYP-D3(BJ) against ωB97M-V": {"on_each_member's_sign": {"agree": 8, "disagree": 0}, "on_each_pair's_order": {"agree": 26, "disagree": 0, "too_close_to_tell": 2}, "mean_difference": 0.00125, "mean_absolute_difference_as_percent_of_the_mean_size": 1.1, "mean_absolute_difference_in_changes_between_members_as_percent_of_their_mean_size": 3.9}, "CCSD(T) against ωB97M-V": {"on_each_member's_sign": {"agree": 8, "disagree": 0}, "on_each_pair's_order": {"agree": 25, "disagree": 0, "too_close_to_tell": 3}, "mean_difference": -0.0975, "mean_absolute_difference_as_percent_of_the_mean_size": 3.0, "mean_absolute_difference_in_changes_between_members_as_percent_of_their_mean_size": 5.7}}}]}